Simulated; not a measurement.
{"formula": "Rb2SnO2", "space_group": "P2_12_12_1", "property": "piezoelectric response", "method": {"name": "r²SCAN, from the Berry phases and stresses of strained cells, the Born charges and the vibrations at Γ, at 0 K", "program": "dft", "known_error": "In our tests of r²SCAN on three crystals like wurtzite, d₃₃ was 2 to 20% from the measured one, and a soft crystal's coefficients, or those whose electrons' and atoms' parts largely cancel, can be much further off."}, "notes": ["The coefficients are the independent ones of one domain, in Voigt's notation, with x along a and y in the plane of a and b. e is for a held strain, and d for a free crystal. Both change sign in the inverted crystal.", "The values leave out spin–orbit coupling.", "The remaining notes are on the crystal's structure and ground state.", "The gap in r²SCAN is typically 20 to 30% too narrow, by our tests."], "caution": "Some of these results are doubtful; see the notes after them.", "values": {"largest_longitudinal_e_C_per_m2": 0.08, "largest_longitudinal_d_pC_per_N": 3.5, "largest_shear_d_pC_per_N": 9.3, "size_of_hydrostatic_d_pC_per_N": 0.0, "largest_longitudinal_g_mV_m_per_N": 46.3, "largest_thickness_coupling_k2_percent": 0.2, "largest_shear_thickness_coupling_k2_percent": 0.7, "largest_clamped_film_e31f_C_per_m2": 0.1, "largest_harvesting_figure_GPa": 0.12, "e_C_per_m2": {"e14": -0.08, "e25": -0.09, "e36": -0.05}, "d_pC_per_N": {"d14": -6.2, "d25": -9.3, "d36": -2.9}, "elastic_constants_GPa": {"C11": 47.8, "C12": 11.2, "C13": 5.0, "C22": 41.9, "C23": 8.9, "C33": 37.7, "C44": 12.5, "C55": 9.6, "C66": 18.5}}, "structure": {"cell": {"a": 5.776, "b": 7.503, "c": 11.277}, "sites": [["Rb", "4a", -0.0092, 0.107, 0.417], ["Rb", "4a", -0.0055, 0.6443, 0.7615], ["Sn", "4a", -0.0056, 0.6105, 0.4421], ["O", "4a", -0.0171, 0.4169, 0.564], ["O", "4a", 0.1527, 0.8028, 0.5475]], "relaxed_in": "r²SCAN", "starting_structure": "a measured one from the Crystallography Open Database"}, "ground_state": {"method": "r²SCAN", "program": "dft", "energy_above_hull_meV_per_atom": 0, "magnetic_order": "none"}, "notes_on_the_results": {"notes": ["The longitudinal e is largest in size along (x, y, z) = (0.58, 0.58, 0.58), at −0.08 C/m². Of that, −0.07 comes from the electrons with the atoms held, and −0.01 from the atoms' shifts.", "A plate's most nearly longitudinal thickness vibration has a coupling k² of up to 0.2%, with the plate's normal along (x, y, z) = (0.54, 0.51, 0.67). Along it, the static permittivity with the cell held is 8.3, and the stiffness against stretching is 36 GPa. A shear thickness vibration's k² is up to 0.7%, with the normal along (x, y, z) = (0.73, 0.68, 0.00). Its motion is along (x, y, z) = (0.00, 0.00, 1.00), with an e of 0.08 C/m² in size and a stiffness at zero field of 10.9 GPa. The static permittivity along that normal is 9.6.", "In a film that its substrate holds in the plane, the transverse coefficient e₃₁,f, which is the charge on its faces for a stretch in the plane, is up to 0.10 C/m² in size, with the film's normal along (x, y, z) = (0.37, 0.83, 0.42). With that normal, e₃₁,f is +0.10 C/m² for a stretch along (x, y, z) = (−0.69, −0.06, 0.72), against −0.01 for one across that. Of the +0.10, +0.06 comes from the electrons with the atoms held, and +0.04 from the atoms' shifts. The harvesting figure e₃₁,f²/ε is up to 0.12 GPa, with the normal along (x, y, z) = (0.39, 0.80, 0.46), where the film's relative permittivity is 9.1.", "In size, the largest longitudinal d is 3.5 pC/N, along (x, y, z) = (0.58, 0.58, 0.58). The largest voltage coefficient g of a plate with electrodes on its faces, which is d over the free crystal's permittivity, both along its normal, is 46.3 mV m/N, along (x, y, z) = (0.56, 0.56, 0.62). The largest shear coefficient of any cut is 9.3 pC/N in size, with the field along b, and the shear in the plane normal to the field. The crystal isn't polar, so an equal pressure on all sides gives no polarisation.", "No total e here reaches 0.1 C/m², and two programs' values can differ by 0.02 C/m², so e and the figures that follow from it are rough."]}, "run_times": {"this_property": ["r²SCAN DFPT Γ-point phonons, permittivity and Born charges with their ground state (20 atoms, 36 k-points, further k-points of its own for the field's response): 2.5 min on 16 vCPUs (Intel Xeon).", "r²SCAN single point with Berry-phase polarisation (20 atoms, 60 k-points): 45 s on 4 vCPUs (Intel Xeon).", "r²SCAN single point with Berry-phase polarisation, 6 runs (20 atoms, 60 k-points): 12 to 33 s each on 16 vCPUs (Intel Xeon), summing to 2.2 min.", "Together these used 77 vCPU-minutes."]}}